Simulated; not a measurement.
{"formula": "C13H13Cl2CuN3OS", "space_group": "P-1", "property": "relaxed structure and formation energy", "method": {"name": "r²SCAN+rVV10", "program": "dft", "known_error": "On molecular and organic crystals with hydrogen in our tests, none with a Hubbard U, it put 14 formation energies 0.1 eV per atom below their measured enthalpies, and made volumes 5% too small, on average. Its competing phases and elements may have used any of our builds. Put on one zero, their energies agreed within 0.13 meV per atom in nine of ten, but about one magnetic run in fifty ended in another state."}, "notes": ["DFT took every step of the relaxation. No distortion of lower symmetry was looked for, except any that an order of spins or orbitals brings, so the crystal may be unstable against one.", "The hull is built from a list of measured and predicted phases of these elements, in the same method. Most of those were relaxed by a learned potential and then loosely by DFT, which in a few left the potential's cell as it was.", "In our tests the cohesive energies of 22 transition metals missed by 0.4 eV per atom on average, and a compound carries its elements' errors in proportion.", "The formation energy leaves out zero-point energy, which matters with so much hydrogen, and in our tests those of compounds rich in N–H bonds lay 0.06 to 0.19 eV per atom below their measured enthalpies.", "The cohesive energy is relative to free atoms, and not to free molecules.", "An organic compound can lie far above the hull and still keep, since its bonds change only over high barriers.", "The groups are judged by their atoms' distances, and leave out bonds to metals.", "A label such as N1 counts that element's sites, in the structure's order.", "Our list of phases has no other structure of this formula, so none was compared.", "r²SCAN binds monovalent Cu in oxides too weakly against divalent Cu and the metal, by about 0.1 eV for each Cu atom in our test against measurement. So it makes Cu₂O unstable against CuO and Cu, though the real one is stable. r²SCAN binds monovalent Cu in halides too weakly against divalent Cu and the metal, by 0.3 to 0.5 eV for each Cu atom in our tests against measurement. So it makes the real CuCl, CuBr and CuI unstable, and halides with less Cu too stable.", "Without a U, the gap in r²SCAN+rVV10 of a compound with moments on an open d shell can be several times too narrow.", "r²SCAN+rVV10 can choose the wrong magnetic order, or give one to a crystal that really has none."], "caution": "Some of these results are doubtful; see the notes after them.", "values": {"formation_energy_eV_per_atom": -0.183, "energy_above_hull_meV_per_atom": 222, "cohesive_energy_eV_per_atom": 4.82, "band_gap_eV": 0.84, "gap_is_direct": false, "least_direct_gap_eV": 0.87, "density_g_per_cm3": 1.85, "volume_Å3_per_atom": 10.37, "magnetic_order": "ferromagnetic", "kind_of_order_is_decided_in_this_method": false, "net_moment_μB_per_formula_unit": 1.0, "covalent_groups_of_non_metals_per_formula_unit": {"C13H13N3OS": 1}, "dimensions_of_bonding": 0, "is_polar": false, "nearest_neighbours_Å": {"N–H": 1.02, "H–C": 1.08, "C–O": 1.25, "N–C": 1.34, "C–C": 1.38, "C–S": 1.77, "Cu–O": 1.95, "H–Cl": 2.21, "Cu–Cl": 2.25}, "neighbours": {"N1 and N2": "1 H at 1.02 Å and 2 C at 1.34 to 1.40 Å (C–N–C 127 to 129°)", "N3": "2 C at 1.34 and 1.35 Å (118° apart) and 1 Cu at 1.98 Å", "H1, H2, H3, H4, H6, H8, H9, H10, H11, H12 and H13": "1 C at 1.08 to 1.09 Å", "H5": "1 N at 1.02 Å, facing 1 Cl at 2.38 Å (N–H···Cl 160°)", "H7": "1 N at 1.02 Å, facing 1 Cl at 2.21 Å (N–H···Cl 146°)", "Cu": "1 O at 1.95 Å, 1 N at 1.98 Å (O–Cu–N 90°) and 3 Cl (1 at 2.25, 1 at 2.26 and 1 at 2.81 Å) [distorted CuONCl₃ trigonal bipyramid]", "C1": "2 N at 1.34 and 1.39 Å and 1 C at 1.40 Å", "C2": "1 O at 1.25 Å and 2 N at 1.34 and 1.37 Å", "C3, C4, C6, C8, C9, C11 and C12": "1 H at 1.08 to 1.09 Å and 2 C at 1.38 to 1.40 Å (C–C–C 118 to 120°)", "C5": "2 C at 1.40 Å (121° apart) and 1 S at 1.77 Å", "C7": "2 C at 1.40 Å and 1 N at 1.40 Å", "C10": "1 H at 1.08 Å, 1 N at 1.35 Å and 1 C at 1.38 Å (N–C–C 123°)", "C13": "3 H at 1.09 Å and 1 S at 1.80 Å", "O": "1 C at 1.25 Å and 1 Cu at 1.95 Å (C–O–Cu 127°)", "S": "2 C at 1.77 and 1.80 Å (103° apart)", "Cl1": "1 Cu at 2.25 Å", "Cl2": "1 H at 2.21 Å (bonded to another atom) and 2 Cu at 2.26 and 2.81 Å (Cu–Cl–Cu 97°)"}, "shortest_distances_of_other_pairs_Å": {"Cu–C": 2.84, "Cu–Cu": 3.81}, "lowest_mixture_of_other_formulas": [{"formula": "C", "share_of_atoms": 0.378}, {"formula": "NH4Cl", "space_group": "P-43m", "share_of_atoms": 0.353, "formation_energy_eV_per_atom": -0.706, "structure_is_from": "the Materials Project"}, {"formula": "(NH4)2S", "space_group": "Fm-3m", "share_of_atoms": 0.108, "formation_energy_eV_per_atom": -0.377, "structure_is_from": "OQMD"}, {"formula": "(NH4)2CO3·H2O", "space_group": "Pnma", "share_of_atoms": 0.083, "formation_energy_eV_per_atom": -0.855, "structure_is_from": "OQMD"}, {"formula": "Cu3S2", "space_group": "P-42_1m", "share_of_atoms": 0.049, "formation_energy_eV_per_atom": -0.267, "structure_is_by_analogy": true}, {"formula": "H2O", "space_group": "R-3", "share_of_atoms": 0.029, "formation_energy_eV_per_atom": -1.067, "structure_is_from": "the Materials Project"}], "energy_above_that_mixture_meV_per_atom": 222}, "structure": {"cell": {"a": 7.715, "b": 8.958, "c": 10.367, "alpha": 91.33, "beta": 98.42, "gamma": 95.44}, "sites": [["N", "2i", 0.0983, 0.1709, 0.1019], ["N", "2i", 0.1374, 0.0008, 0.2618], ["N", "2i", 0.161, 0.7363, 0.006], ["H", "2i", 0.0559, 0.6625, 0.6611], ["H", "2i", 0.1175, 0.4698, 0.7606], ["H", "2i", 0.179, 0.1174, 0.675], ["H", "2i", 0.208, 0.5031, 0.2559], ["H", "2i", 0.2325, 0.1935, 0.1172], ["H", "2i", 0.2551, 0.3106, 0.9306], ["H", "2i", 0.2676, 0.0245, 0.2547], ["H", "2i", 0.3529, 0.761, 0.6185], ["H", "2i", 0.3662, 0.4552, 0.6586], ["H", "2i", 0.3746, 0.6407, 0.1003], ["H", "2i", 0.3837, 0.9155, 0.4267], ["H", "2i", 0.4276, 0.2681, 0.683], ["H", "2i", 0.4518, 0.6054, 0.4074], ["Cu", "2i", 0.3258, 0.855, 0.9091], ["C", "2i", 0.0127, 0.2515, 0.0036], ["C", "2i", 0.0234, 0.063, 0.1734], ["C", "2i", 0.0377, 0.413, 0.8257], ["C", "2i", 0.0635, 0.1467, 0.6125], ["C", "2i", 0.0791, 0.2354, 0.5051], ["C", "2i", 0.0704, 0.7311, 0.5779], ["C", "2i", 0.1042, 0.9067, 0.3636], ["C", "2i", 0.1159, 0.3243, 0.9195], ["C", "2i", 0.1418, 0.5726, 0.184], ["C", "2i", 0.2354, 0.6492, 0.0988], ["C", "2i", 0.2366, 0.786, 0.5534], ["C", "2i", 0.2543, 0.8726, 0.4465], ["C", "2i", 0.4173, 0.3595, 0.6155], ["O", "2i", 0.138, 0.9768, 0.8429], ["S", "2i", 0.2861, 0.2984, 0.4614], ["Cl", "2i", 0.4853, 0.6676, 0.8664], ["Cl", "2i", 0.4893, 0.9628, 0.1588]], "relaxed_in": "r²SCAN+rVV10", "before_relaxation": {"source": "a measured one from the Crystallography Open Database", "space_group": "P-1", "cell": {"a": 7.768, "b": 9.158, "c": 10.466, "alpha": 90.77, "beta": 98.75, "gamma": 95.52}, "sites": [["N", "2i", 0.0968, 0.1696, 0.0999], ["N", "2i", 0.1367, 0.0064, 0.2609], ["N", "2i", 0.1649, 0.7352, 0.0055], ["H", "2i", 0.0626, 0.6656, 0.6399], ["H", "2i", 0.0985, 0.4662, 0.7702], ["H", "2i", 0.1633, 0.1144, 0.6676], ["H", "2i", 0.2007, 0.5111, 0.242], ["H", "2i", 0.2117, 0.1861, 0.1139], ["H", "2i", 0.2317, 0.3138, 0.9252], ["H", "2i", 0.2477, 0.0302, 0.2553], ["H", "2i", 0.3408, 0.7582, 0.6002], ["H", "2i", 0.3501, 0.4432, 0.6532], ["H", "2i", 0.3586, 0.6406, 0.1057], ["H", "2i", 0.368, 0.9082, 0.422], ["H", "2i", 0.4179, 0.2852, 0.6801], ["H", "2i", 0.4739, 0.5963, 0.3955], ["Cu", "2i", 0.33, 0.857, 0.9106], ["C", "2i", 0.007, 0.2525, 0.0035], ["C", "2i", 0.0239, 0.0664, 0.1739], ["C", "2i", 0.0321, 0.4145, 0.8274], ["C", "2i", 0.0615, 0.1413, 0.6144], ["C", "2i", 0.0741, 0.2337, 0.5093], ["C", "2i", 0.0738, 0.7284, 0.5695], ["C", "2i", 0.1054, 0.9094, 0.362], ["C", "2i", 0.1106, 0.3258, 0.9188], ["C", "2i", 0.144, 0.5726, 0.18], ["C", "2i", 0.2365, 0.6489, 0.0976], ["C", "2i", 0.2391, 0.7825, 0.5453], ["C", "2i", 0.2555, 0.8726, 0.44], ["C", "2i", 0.4087, 0.3647, 0.6185], ["O", "2i", 0.1381, 0.9707, 0.8405], ["S", "2i", 0.2837, 0.2953, 0.4673], ["Cl", "2i", 0.4873, 0.6739, 0.8653], ["Cl", "2i", 0.4885, 0.9606, 0.1563]]}}, "measured": ["Measured at 120 K: a = 7.768 Å, b = 9.158 Å, c = 10.466 Å, α = 90.77°, β = 98.75° and γ = 95.52° (Qureshi et al., CrystEngComm, 2016; COD 7225358). The relaxed volume is 3.7% smaller. In the measured cell, the relaxed fractional coordinates put every atom but H within 0.10 Å of its measured place, and every H within 0.25 Å. A measured place of H is often rough, above all where it was found with X-rays, which hardly see H and put it too near the atom that it is bonded to."], "notes_on_the_results": {"notes": ["Another state ties with parallel spins, which are shown by convention.", "The lowest orders that were compared lie within 1 meV per magnetic atom of each other, so in this method the crystal would order only below about 10 K, if at all, unless other pairs of spins couple more strongly.", "Through its 1 N, 1 O and 3 Cl, Cu shares an edge with 1 Cu. That count leaves out C and S.", "The strongest bonds, judged by their lengths, form separate Cu₂C₂₆O₂N₆H₂₆S₂Cl₄ groups, and the shortest contact between those is H–H at 2.09 Å. Between atoms other than H it is N–Cl at 3.10 Å.", "Started from a learned potential's guess instead, DFT ends with 68 of the 68 atoms over 0.15 Å from the places that are given, by up to 1.28 Å for H, in a cell that is strained by up to 9%. That is 67 meV lower for all 68 atoms together, though on another k-mesh.", "The formation energy is relative to N₂ molecules, H₂ molecules, fcc Cu, graphite, O₂ molecules, orthorhombic S₈ and Cl₂ molecules.", "The magnetic order is undecided, since the lowest states are too close to rank with confidence.", "The band gap is indirect, from the zone-boundary point k = (0, 0.5, 0) to the zone-boundary point k = (0.5, 0, −0.5). Both edges of the gap belong to the minority spin. The least direct gap within one spin lies at the zone-boundary point k = (0.5, 0, −0.5). Here k is in the reciprocal axes of the conventional cell."]}, "run_times": {"relaxation_and_ground_state": ["The learned potential PET-MAD, first guess at the structure, which DFT may not use (68 atoms): 81 s on 4 vCPUs (AMD EPYC).", "r²SCAN+rVV10 single point, 49 runs: from 20 s (68 atoms, 24 k-points, light settings) to 3.9 min (68 atoms, 96 k-points, spin-polarised) on 16 vCPUs, summing to 42 min.", "r²SCAN+rVV10 relaxation, 10 runs (spin-polarised): from 32 s (68 atoms, 18 k-points, 2 steps) to 5.9 min (68 atoms, 32 k-points, 15 steps) on 16 vCPUs (Intel Xeon), summing to 23 min.", "r²SCAN+rVV10 single point with band energies, 2 runs (68 atoms, 60 k-points, spin-polarised): 57 s (bands at 37 k-points) and 3.4 min (bands at 118 k-points) on 16 vCPUs.", "Together these used 18 vCPU-hours."]}}